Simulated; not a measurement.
{"formula": "Mn(PO4)F", "space_group": "P-1", "property": "magnetic ground state among collinear orders", "method": {"name": "r²SCAN+U (U = 1.7 eV on Mn)", "program": "dft", "known_error": "On oxides and halides with a U in our tests, it told rightly whether a magnet has a net moment or is an antiferromagnet in 158 of 184, missed measured ordered moments by 0.3 μB on average, and gave an order to 10 of 11 that really have none. Its competing phases and elements may have used one too. Put on one zero, their energies agreed within 0.13 meV per atom in nine of ten, but about one magnetic run in fifty ended in another state."}, "notes": ["The moments are spins alone, and a site's is that within a sphere whose radius is about 0.4 of its atom's shortest bond.", "A label such as Mn1 counts that element's sites, in the structure's order.", "In our tests on oxides, the gap in r²SCAN with a U missed measured ones by 0.5 eV on average, and was about as often too wide as too narrow."], "caution": "Some of these results are doubtful; see the notes after them.", "values": {"magnetic_order": "ferromagnetic", "kind_of_order_is_decided_in_this_method": true, "net_moment_μB_per_formula_unit": 3.0, "magnetisation_T": 0.45, "site_moments_μB": {"Mn1": 2.59, "Mn2": 2.54}, "list_of_orders": [{"order": "parallel spins", "energy_meV_per_magnetic_atom": 0}, {"order": "spins opposed in none of the Mn1–Mn2 pairs at 3.52 Å, all of the Mn1–Mn1 pairs at 5.01 Å and all at 5.06 Å", "energy_meV_per_magnetic_atom": 2.9}, {"order": "spins opposed in none of the Mn1–Mn2 pairs at 3.52 Å, all of the Mn1–Mn1 pairs at 5.01 Å and none at 5.06 Å", "energy_meV_per_magnetic_atom": 4.9}, {"order": "spins opposed in all of the Mn1–Mn2 pairs at 3.52 Å, none of the Mn1–Mn1 pairs at 5.01 Å and all at 5.06 Å", "energy_meV_per_magnetic_atom": 8.1}]}, "structure": {"cell": {"a": 5.014, "b": 5.062, "c": 7.04, "alpha": 109.58, "beta": 106.96, "gamma": 97.06}, "sites": [["Mn", "1a", 0, 0, 0], ["Mn", "1h", 0.5, 0.5, 0.5], ["P", "2i", 0.0599, 0.3805, 0.7364], ["O", "2i", 0.1458, 0.1658, 0.8395], ["O", "2i", 0.1617, 0.6906, 0.9088], ["O", "2i", 0.2051, 0.3467, 0.569], ["O", "2i", 0.2687, 0.7052, 0.3782], ["F", "2i", 0.3537, 0.183, 0.2323]], "relaxed_in": "r²SCAN+U (U = 1.7 eV on Mn)", "starting_structure": "a calculated one from the Materials Project"}, "ground_state": {"method": "r²SCAN+U", "program": "dft", "energy_above_hull_meV_per_atom": 31}, "notes_on_the_results": {"notes": ["By their coarse meshes of k-points, the list's energies can be several meV off.", "This is the lowest state found from 14 collinear starts. The list's distances and energies, per Mn, are from rougher runs with fewer k-points, on the structure relaxed from parallel spins. With the full k-points, and relaxed only where that promised a gain, the best other state lies 2.9 meV per Mn higher. The list leaves out further states, from +7.2 up."]}}